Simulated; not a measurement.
{"formula": "AgNiAuO4", "space_group": "Imma", "property": "electric field gradients and quadrupole couplings", "method": {"name": "r²SCAN+U (U = 2.4 eV on Ni)", "program": "our DFT code", "known_error": "These runs use our DFT code's usual PAW data, as the ground state did."}, "notes": ["The gradients are for atoms at rest. Vzz is the tensor's principal value of largest size. A coupling is the size of eQVzz/h, for the isotope's tabulated quadrupole moment Q (Stone, IAEA, INDC(NDS)-0833, 2021). A site's number counts its element's sites in the structure's order.", "Spin–orbit coupling is left out, which can move the gradients at and beside Au. In our tests it moved some heavy elements' by next to nothing, and Bi's in Bi₂Se₃ by over half.", "The gradients are those of the magnetic state, whose order, uneven filling of the orbitals or slight distortion can give a site a gradient or an asymmetry that the structure's symmetry forbids. Where it makes a site's atoms differ, the largest is given. An NQR line leaves out the hyperfine field of that order, which would split it.", "The remaining notes are on the crystal's structure and ground state.", "r²SCAN+U can choose the wrong magnetic order, or give one to a crystal that really has none."], "caution": "Some of these results are doubtful; see the notes after them.", "structure": {"cell": {"a": 6.031, "b": 6.475, "c": 8.878}, "sites": [["Ag", "4e", 0, 0.25, 0.6519], ["Ni", "4c", 0.25, 0.25, 0.25], ["Au", "4a", 0, 0, 0], ["O", "8h", 0, 0.044, 0.2255], ["O", "8i", 0.214, 0.25, 0.008]], "relaxed_in": "r²SCAN+U (U = 2.4 eV on Ni)", "starting_structure": "a calculated one from the Alexandria database"}, "values": {"sites": {"Ag": {"Vzz_1e21_V_per_m2": -4.14, "asymmetry": 0.4}, "Ni": {"Vzz_1e21_V_per_m2": 6.6, "asymmetry": 0.12, "isotope": "61Ni", "quadrupole_coupling_size_MHz": 25.9, "highest_NQR_line_MHz": 13.0}, "Au": {"Vzz_1e21_V_per_m2": -12.8, "asymmetry": 0.75, "Vzz_axis": "towards a neighbouring O", "isotope": "197Au", "quadrupole_coupling_size_MHz": 169, "highest_NQR_line_MHz": 91.9}, "O1": {"Vzz_1e21_V_per_m2": 12.3, "asymmetry": 0.07, "isotope": "17O", "quadrupole_coupling_size_MHz": 7.64, "highest_NQR_line_MHz": 2.29}, "O2": {"Vzz_1e21_V_per_m2": -13.3, "asymmetry": 0.61, "isotope": "17O", "quadrupole_coupling_size_MHz": 8.23, "highest_NQR_line_MHz": 2.32}}}, "ground_state": {"method": "r²SCAN+U", "program": "our DFT code", "energy_above_hull_meV_per_atom": 120, "magnetic_order": "ferromagnetic", "kind_of_order_is_decided_in_this_method": false}, "notes_on_the_results": {"notes": ["By Löwdin's projections in our DFT code, Au's d orbitals hold 8.70 electrons, and dxy + dx²−y² − (dxz + dyz)/2 − dz² is +0.08, with z along the axis of Vzz. These counts move charge from anions to cations, so they compare only between sites with like neighbours, and to about 0.03 electron. A positive imbalance makes Vzz more positive, but uneven p orbitals, which aren't counted, often outweigh it.", "The gradient at Au is less sure than the known error says. Those of linear gold(I) were 11 to 38% too small, and those of square-planar gold(III) up to 1.9 mm/s off, most of all where the measured one is near zero.", "The gradient at Ni is less sure than the known error says. In our repeats of gradients over 0.3 × 10²¹ V/m² that passed our other checks, our DFT code's and VASP's sizes differed by over a quarter at 17 of 48 sites of Ni, against 4% of the sites of most other elements.", "At Ag, Ni, O1 and O2, a coarser mesh of k-points may change the gradient by up to a quarter, or by 0.04 × 10²¹ V/m² where it is small.", "The remaining notes are on the crystal's structure and ground state.", "The magnetic order is undecided, since the lowest states are too close to rank with confidence.", "The electrons with a U may settle in several states, and this is the lowest that a search found in this cell.", "The crystal comes out as a metal with its U, which suits insulators: a U favours moments, and an order of charges or orbitals that would open a gap can be missed."]}, "run_times": {"this_property": ["Our DFT code, r²SCAN+U single point with electric field gradients (14 atoms, 1,152 k-points, spin-polarised): 54 s on 16 vCPUs (Intel Xeon).", "Our DFT code, r²SCAN+U single point with electric field gradients on a coarser k-mesh as a check (14 atoms, 8×8×8 k-mesh, spin-polarised): 88 s on 4 vCPUs (Intel Xeon).", "Our DFT code, r²SCAN+U single point (14 atoms, 8×8×8 k-mesh, spin-polarised): 48 s on 16 vCPUs (AMD EPYC).", "Together these used 33 vCPU-minutes."]}}